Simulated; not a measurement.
{"formula": "CeCoGe3", "space_group": "I4mm", "property": "altermagnetism and spin splitting", "method": {"name": "r²SCAN", "program": "dft", "known_error": "Its classing of a given order agreed with a second analysis for all 137 antiferromagnets in our tests, so it is as sure as the calculated order and structure."}, "notes": ["In the calculated order, spins are opposed in half of the Ce–Ce pairs at 4.30 Å and in half at 5.76 Å. The real crystal's pattern can be another.", "The remaining notes are on the crystal's structure and ground state.", "r²SCAN leaves the 4f electron of trivalent Ce at the Fermi level, which can make an insulator a metal. A partly filled 4f shell has several states in r²SCAN, and a calculation can end in one that is up to 0.1 eV per atom above the lowest.", "r²SCAN can give a metal moments that are too large, or that the real one lacks, and can choose the wrong order."], "values": {"is_altermagnet": false, "largest_spin_moment_within_a_sphere_μB": 0.88}, "structure": {"cell": {"a": 4.298, "c": 9.782}, "sites": [["Ce", "2a", 0, 0, 0], ["Co", "2a", 0, 0, 0.333], ["Ge", "2a", 0, 0, 0.5658], ["Ge", "4b", 0, 0.5, 0.2401]], "relaxed_in": "r²SCAN", "starting_structure": "a measured one from the Crystallography Open Database"}, "ground_state": {"method": "r²SCAN", "program": "dft", "energy_above_hull_meV_per_atom": 0, "magnetic_order": "antiferromagnetic"}, "notes_on_the_results": {"notes": ["It isn't an altermagnet, since a translation takes one spin's atoms to the other's, which makes the two spins' bands the same at every k-point. None of the orders that were searched is one."]}}